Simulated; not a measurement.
{"formula": "Hf5MnZn4", "space_group": "P4/mmm", "property": "electron–phonon coupling and superconductivity", "method": {"name": "Harmonic phonons and their coupling to the electrons by linear response in PBEsol, with spin–orbit coupling, and then the isotropic Eliashberg equations, with an assumed μ* of 0.13, the conventional value (arXiv:cond-mat/9604124), which we take at the phonons' root mean square energy", "program": "dft", "known_error": "In our tests on 11 heavy superconductors it gave 0.4 to 3.4 times the measured transition temperatures, and typically 0.8 times."}, "notes": ["The mesh of phonons stands for a supercell 13 Å wide. The electrons' smearing of 0.4 eV, with which the phonons were calculated, can hide a weak charge-density wave. For the sums over the Fermi surface, the phonons and their coupling were interpolated onto a much denser mesh.", "With an eighth of the points on the mesh for the Fermi surface, λ comes out within 1%. The full mesh's density of states is within 3% of the converged one. The phonons' own mesh wasn't refined. At q = (0, 0, 0.5), q = (0.5, 0, 0.5) and q = (0.5, 0.5, 0.5) in the reciprocal axes of the cell that is given, where a distortion would double the primitive cell, the phonons are merely interpolated, so an instability there could be missed.", "A transition temperature of zero means that none was found down to 0.1 K.", "It's in PBEsol since we don't run r²SCAN's linear response with spin–orbit coupling."], "caution": "Some of these results are doubtful; see the notes after them.", "structure": {"cell": {"a": 3.244, "c": 16.403}, "sites": [["Hf", "1a", 0, 0, 0], ["Hf", "2g", 0, 0, 0.2037], ["Hf", "2g", 0, 0, 0.4089], ["Mn", "1d", 0.5, 0.5, 0.5], ["Zn", "2h", 0.5, 0.5, 0.1014], ["Zn", "2h", 0.5, 0.5, 0.3052]], "relaxed_in": "r²SCAN", "starting_structure": "a calculated one from the Open Quantum Materials Database"}, "values": {"electron_phonon_coupling_lambda": 0.18, "lambda_by_the_element_that_moves": {"Hf": 0.09, "Mn": 0.03, "Zn": 0.05}, "three_lowest_branches_share_of_lambda_percent": 15, "most_strongly_coupled_share_of_the_zone_that_gives_half_of_lambda_percent": 33, "superconducting_temperature_K": 0.0, "superconducting_temperature_at_other_mu_star_K": {"0.10": 0, "0.16": 0}, "superconducting_temperature_anisotropic_K": 0.0, "sommerfeld_coefficient_with_phonon_enhancement_mJ_per_K2_per_mol_of_formula_units": 8.2, "states_of_both_spins_at_fermi_level_per_eV_per_atom": 0.29, "plasma_energy_eV": 2.2, "root_mean_square_fermi_speed_1e6_m_per_s": 0.32, "coupling_weighted_logarithmic_mean_phonon_energy_meV": 14, "coupling_weighted_root_mean_square_phonon_energy_meV": 18, "lambda_times_mean_square_phonon_energy_meV2": 55, "phonon_energy_below_which_half_of_lambda_lies_meV": 15, "highest_phonon_energy_meV": 30}, "ground_state": {"method": "r²SCAN", "program": "dft", "energy_above_hull_meV_per_atom": 19, "magnetic_order": "none"}, "notes_on_the_results": {"notes": ["The values aren't for the structure given, but for the one to which it relaxes again in PBEsol without spin–orbit coupling, where its volume is 2.2% smaller.", "The density of states is averaged over much less than 0.1 eV, and a mean over that range differs from it."]}, "run_times": {"this_property": ["PBEsol single point, 2 runs (10 atoms): 6 s (50 k-points) and 25 s (484 k-points) on 4 vCPUs (Intel Xeon).", "PBEsol relaxation (10 atoms, 256 k-points, 5 steps): 29 s on 4 vCPUs (Intel Xeon).", "PBEsol+SOC DFPT electron–phonon coupling with its ground state, Boltzmann resistivity and Eliashberg equations (10 atoms, 432 k-points, 16-point q-mesh, 8,192-point fine k- and q-mesh): 2.3 h on 60 vCPUs (Intel Xeon).", "Together these used 135 vCPU-hours."]}}